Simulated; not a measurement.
{"formula": "Ca3Au2", "space_group": "P4/mbm", "property": "electric field gradients and quadrupole couplings", "method": {"name": "r²SCAN", "program": "dft", "known_error": "These runs use's own PAW data, which differ from the ground state's."}, "notes": ["The gradients are for atoms at rest. Vzz is the tensor's principal value of largest size. A coupling is the size of eQVzz/h, for the isotope's tabulated quadrupole moment Q (Stone, IAEA, INDC(NDS)-0833, 2021). A site's number counts its element's sites in the structure's order.", "Spin–orbit coupling is left out, which can move the gradients at and beside Au. In our tests it moved some heavy elements' by next to nothing, and Bi's in Bi₂Se₃ by over half."], "caution": "Some of these results are doubtful; see the notes after them.", "structure": {"cell": {"a": 7.961, "c": 4.257}, "sites": [["Ca", "2a", 0, 0, 0], ["Ca", "4h", 0.1601, 0.6601, 0.5], ["Au", "4g", 0.3662, 0.8662, 0]], "relaxed_in": "r²SCAN", "starting_structure": "a calculated one from the Open Quantum Materials Database"}, "values": {"sites": {"Ca1": {"Vzz_1e21_V_per_m2": 1.71, "asymmetry": 0.0, "isotope": "43Ca", "quadrupole_coupling_size_MHz": 1.69, "highest_NQR_line_MHz": 0.362}, "Ca2": {"Vzz_1e21_V_per_m2": 1.67, "asymmetry": 0.6, "isotope": "43Ca", "quadrupole_coupling_size_MHz": 1.65, "highest_NQR_line_MHz": 0.341}, "Au": {"Vzz_1e21_V_per_m2": -8.94, "asymmetry": 0.79, "Vzz_axis": "at right angles to c (towards a neighbouring Au)", "isotope": "197Au", "quadrupole_coupling_size_MHz": 118, "highest_NQR_line_MHz": 65.0}}}, "ground_state": {"method": "r²SCAN", "program": "dft", "energy_above_hull_meV_per_atom": 14, "magnetic_order": "none"}, "notes_on_the_results": {"notes": ["By Löwdin's projections in the DFT code, Au's d orbitals hold 9.71 electrons, and dxy + dx²−y² − (dxz + dyz)/2 − dz² is 0.00, with z along the axis of Vzz. These counts move charge from anions to cations, so they compare only between sites with like neighbours, and to about 0.03 electron. A positive imbalance makes Vzz more positive, but uneven p orbitals, which aren't counted, often outweigh it.", "The gradient at Au is less sure than the known error says. Those of linear gold(I) were 11 to 38% too small, and those of square-planar gold(III) up to 1.9 mm/s off, most of all where the measured one is near zero.", "At Ca1 and Ca2, a coarser mesh of k-points may change the gradient by up to a quarter, or by 0.04 × 10²¹ V/m² where it is small.", "The remaining notes are on the crystal's structure and ground state.", "The crystal lies 14 meV per atom above another structure of this formula, one built by analogy with a form of Eu₃Au₂, in space group R-3."]}, "run_times": {"this_property": ["r²SCAN single point with electric field gradients (10 atoms, 1,536 k-points): 95 s on 4 vCPUs (Intel Xeon).", "r²SCAN single point with electric field gradients on a coarser k-mesh as a check (10 atoms, 704 k-points): 46 s on 4 vCPUs (Intel Xeon).", "r²SCAN single point (10 atoms, 350 k-points): 24 s on 4 vCPUs (AMD EPYC).", "Together these used 11 vCPU-minutes."]}}